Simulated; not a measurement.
{"material": "amorphous Ba₃₈Hf₃₈Zr₂₄ oxide", "family": "amorphous high-κ oxides", "design": {"base": "Hf", "second": "Zr", "second_percent": 24, "third": "Ba", "third_percent": 38, "fourth": null, "fourth_percent": 0, "nitrogen": 0}, "nominal_atomic_percent": {"Ba": 14.5, "Hf": 14.5, "O": 61.83, "Zr": 9.16}, "method": "One cell of this glass, which learned potentials quenched from the melt and DFT then relaxed. One cell's values scatter about the glass's. Springs kept the hot anions from pairing. So fast a quench leaves more disorder than a real glass has, and the composition may really crystallise or unmix. VASP then calculated the cells in r²SCAN+rVV10 at one k-point, without spin. A cell counts as relaxed if no force is over 0.15 eV/Å. A learned potential proposes how the ions follow a strain or a field, and directions in which it slides are pinned. That can leave one cell's modulus a fifth too high. The moduli are Voigt's averages, an upper bound. Neighbours are counted within 1.32 times the cation's usual distance to its three nearest anions, and their means are over the cations. The mean bond length averages each kind of bond's median. The formation energy is from the elements' crystals and molecules, whose runs had their own cutoff and k-meshes, with no correction. The electrons' responses are plain r²SCAN's. The spectrum is of independent electrons on a finer mesh, with the empty bands raised by HSE06's shift. Tauc's line is fitted where α is 30,000 to 200,000 per cm, and no gap is given where it ends well below the cells' lowest transitions. The index is at 633 nm, from ε∞ in a finite field, with that spectrum's dispersion.", "check_against_measurements": {"summary": "Against measurements on dense films and bulk glasses of oxides and oxynitrides, this method's mean error, and its root-mean-square error in a change, were: density 1% low and 5% (45 cases); Young's modulus 18% low and 21% (29 cases); index 1% high and 3% (34 cases); dielectric constant κ 3% low and 37% (76 cases); Tauc gap 13% low and 23% (31 cases, and 1 with no value). Over amorphous materials of all sorts, they were 1% high and 2% for 50 bond lengths, and 1% high and 13% for 53 coordination numbers. No formation energy or thermal conductivity was compared.", "properties": {"density": {"bar": "met", "least_change_taken_as_resolved": "12%"}, "Young's modulus": {"bar": "missed, with an error in a change of 21% (23% among films), against a bar of 11% and 64% for predicting no change", "least_change_taken_as_resolved": "26%"}, "refractive index": {"bar": "missed, with an error in a change of 4.1% among films, against a bar of 3.5% and 19% for predicting no change", "least_change_taken_as_resolved": "7%"}, "dielectric constant κ": {"bar": "missed, with an error in a change of 37% (45% among films), against a bar of 15% and 90% for predicting no change", "least_change_taken_as_resolved": "57%"}, "Tauc gap": {"bar": "missed, with an error in a change of 23%, against a bar of 9% and 39% for predicting no change", "least_change_taken_as_resolved": "26%"}, "mean bond length": {"bar": "missed, with an error in a change of 2.7% among films, against a bar of 2% and 22% for predicting no change", "least_change_taken_as_resolved": "4%"}, "mean coordination number": {"bar": "missed, with an error in a change of 13% (15% among films), against a bar of 10% and 69% for predicting no change", "least_change_taken_as_resolved": "17%"}}}, "atoms_in_the_cell": {"Ba": 14, "Hf": 14, "O": 60, "Zr": 9}, "density_g_per_cm3": 6.601, "youngs_modulus_gpa": 77.222, "mean_coordination": 6.351, "mean_bond_length_angstrom": 2.392, "formation_energy_ev_per_atom": -3.544, "static_dielectric_constant": 17.329, "refractive_index": 1.964, "tauc_gap_ev": 5.3, "bulk_modulus_gpa": 61.325, "shear_modulus_gpa": 29.928, "electronic_dielectric_constant": 3.744, "hse06_gap_between_levels_at_gamma_ev": 5.202, "failures": [], "structure_from_the_learned_potential": {"cubic_cell_side_angstrom": 11.618, "positions_angstrom": {"Ba": [[10.627, 2.955, 0.285], [7.334, 8.962, 0.427], [3.858, 10.959, 5.789], [6.787, 1.788, 11.069], [1.729, 5.451, 9.301], [9.264, 6.262, 9.354], [0.3, 9.099, 11.367], [9.618, 2.666, 4.252], [2.047, 8.637, 3.388], [10.388, 5.774, 5.414], [6.39, 6.942, 3.588], [1.677, 4.838, 2.643], [8.283, 9.184, 7.057], [2.452, 1.477, 10.647]], "Hf": [[5.71, 10.711, 9.136], [0.322, 8.309, 6.922], [9.505, 11.545, 1.928], [0.357, 11.259, 8.27], [6.816, 0.678, 3.384], [10.149, 3.112, 8.276], [1.491, 1.309, 2.644], [7.012, 4.85, 6.442], [7.101, 1.1, 7.166], [10.073, 6.339, 1.712], [5.477, 5.132, 11.34], [4.291, 11.009, 1.309], [1.535, 2.708, 6.22], [4.47, 3.079, 8.208]], "O": [[11.144, 7.256, 3.063], [11.03, 4.373, 9.523], [6.748, 5.803, 9.923], [10.415, 4.497, 2.323], [6.26, 10.916, 7.0], [1.629, 11.227, 4.038], [4.524, 1.447, 0.736], [10.791, 10.245, 6.919], [11.535, 9.019, 4.85], [6.862, 6.724, 7.172], [2.052, 7.114, 1.312], [9.984, 11.033, 4.022], [5.835, 2.577, 3.494], [0.785, 2.343, 4.33], [0.982, 7.987, 8.842], [3.25, 2.737, 3.316], [8.049, 4.936, 4.831], [3.941, 10.652, 8.347], [4.968, 11.499, 3.117], [9.07, 1.363, 7.503], [3.642, 1.947, 6.222], [1.624, 10.803, 9.683], [2.684, 4.362, 5.461], [8.711, 4.349, 7.495], [4.677, 5.073, 7.686], [2.461, 3.064, 8.247], [4.314, 9.055, 1.744], [1.699, 9.891, 7.062], [0.811, 0.814, 6.605], [9.196, 0.343, 11.617], [3.744, 7.611, 7.742], [3.919, 7.495, 4.684], [5.487, 10.871, 11.186], [7.663, 10.657, 2.463], [11.433, 3.596, 6.706], [5.235, 5.101, 5.127], [7.632, 11.42, 9.094], [7.473, 0.925, 5.182], [10.236, 7.389, 7.27], [10.555, 6.749, 11.513], [2.374, 11.465, 1.365], [10.51, 10.423, 9.476], [1.45, 6.825, 6.13], [3.096, 8.913, 10.8], [4.718, 3.549, 10.117], [6.101, 2.953, 6.644], [6.197, 8.745, 9.229], [11.304, 1.395, 9.109], [8.534, 7.438, 2.176], [8.301, 1.589, 2.382], [10.15, 9.66, 1.599], [1.517, 2.66, 1.138], [5.708, 6.848, 0.85], [6.36, 3.791, 0.917], [5.56, 1.354, 8.665], [8.495, 8.241, 4.763], [4.104, 6.396, 10.315], [8.991, 2.516, 9.916], [11.19, 1.034, 2.146], [3.863, 4.761, 1.126]], "Zr": [[4.656, 3.047, 1.82], [11.618, 11.059, 5.175], [3.75, 7.545, 0.472], [9.419, 0.462, 9.638], [3.477, 6.264, 6.076], [9.812, 8.858, 3.524], [4.496, 3.223, 4.935], [5.498, 6.876, 8.705], [2.723, 9.153, 8.854]]}}, "structure_relaxed_by_dft": {"cubic_cell_side_angstrom": 11.598, "positions_angstrom": {"Ba": [[10.608, 2.965, 0.281], [7.353, 8.941, 0.406], [3.851, 10.914, 5.771], [6.771, 1.769, 11.065], [1.718, 5.439, 9.265], [9.258, 6.27, 9.339], [0.341, 9.084, 11.384], [9.604, 2.643, 4.261], [2.036, 8.626, 3.368], [10.374, 5.757, 5.385], [6.37, 6.95, 3.576], [1.654, 4.837, 2.669], [8.275, 9.172, 7.05], [2.444, 1.491, 10.601]], "Hf": [[5.701, 10.695, 9.113], [0.324, 8.29, 6.903], [9.493, 11.539, 1.923], [0.342, 11.232, 8.269], [6.791, 0.658, 3.373], [10.124, 3.118, 8.252], [1.499, 1.306, 2.63], [7.001, 4.852, 6.422], [7.085, 1.097, 7.168], [10.059, 6.329, 1.716], [5.487, 5.119, 11.321], [4.263, 10.967, 1.28], [1.536, 2.691, 6.217], [4.465, 3.077, 8.192]], "O": [[11.142, 7.247, 3.059], [11.016, 4.364, 9.514], [6.752, 5.781, 9.896], [10.425, 4.492, 2.355], [6.231, 10.888, 6.994], [1.649, 11.217, 4.026], [4.494, 1.429, 0.732], [10.775, 10.223, 6.91], [11.525, 9.007, 4.849], [6.841, 6.726, 7.144], [2.021, 7.109, 1.288], [9.98, 11.031, 4.007], [5.801, 2.552, 3.478], [0.768, 2.306, 4.331], [0.976, 7.976, 8.832], [3.223, 2.694, 3.307], [8.027, 4.938, 4.808], [3.922, 10.648, 8.349], [4.947, 11.454, 3.087], [9.065, 1.385, 7.466], [3.644, 1.936, 6.218], [1.616, 10.775, 9.681], [2.673, 4.341, 5.436], [8.7, 4.366, 7.476], [4.657, 5.073, 7.671], [2.448, 3.053, 8.229], [4.299, 9.018, 1.759], [1.695, 9.868, 7.054], [0.825, 0.806, 6.613], [9.142, 0.338, 11.594], [3.749, 7.606, 7.733], [3.912, 7.509, 4.685], [5.496, 10.845, 11.171], [7.664, 10.617, 2.476], [11.421, 3.593, 6.694], [5.217, 5.093, 5.11], [7.611, 11.436, 9.049], [7.427, 0.912, 5.18], [10.22, 7.369, 7.243], [10.541, 6.749, 11.498], [2.339, 11.422, 1.341], [10.474, 10.395, 9.476], [1.45, 6.786, 6.138], [3.131, 8.895, 10.792], [4.694, 3.538, 10.111], [6.095, 2.957, 6.649], [6.226, 8.734, 9.215], [11.28, 1.393, 9.104], [8.532, 7.44, 2.19], [8.277, 1.582, 2.382], [10.138, 9.652, 1.592], [1.538, 2.675, 1.128], [5.738, 6.843, 0.831], [6.345, 3.77, 0.928], [5.534, 1.347, 8.656], [8.469, 8.251, 4.761], [4.108, 6.37, 10.297], [8.959, 2.529, 9.889], [11.173, 1.052, 2.122], [3.87, 4.803, 1.155]], "Zr": [[4.621, 3.046, 1.804], [0.018, 11.051, 5.17], [3.756, 7.504, 0.483], [9.4, 0.474, 9.624], [3.48, 6.254, 6.067], [9.793, 8.857, 3.515], [4.482, 3.209, 4.92], [5.5, 6.876, 8.694], [2.717, 9.135, 8.85]]}}, "run_times": ["melt and quench on the learned potential PET-MAD-S 1.6 (with VASP's single points, to correct its pressure), 6 runs (97 to 102 atoms): 5,033 to 22,334 s each on 4 vCPUs (AMD EPYC, Intel Xeon).", "r²SCAN+rVV10 relaxation in VASP, 6 runs (97 to 102 atoms): 561 to 1,966 s each on 16 vCPUs (AMD EPYC, Intel Xeon).", "r²SCAN response to a field in VASP, 4 runs (97 to 102 atoms): 1,364 to 3,270 s each on 16 vCPUs (AMD EPYC, Intel Xeon).", "r²SCAN+rVV10 force constants in VASP, 4 runs (97 to 102 atoms): 651 to 1,901 s each on 16 vCPUs (AMD EPYC, Intel Xeon).", "r²SCAN+rVV10 elastic constants in VASP, 6 runs (97 to 102 atoms): 1,310 to 1,882 s each on 16 vCPUs (AMD EPYC, Intel Xeon).", "HSE06 levels in VASP, 4 runs (97 to 102 atoms): 340 to 474 s each on 16 vCPUs (AMD EPYC, Intel Xeon).", "r²SCAN optical spectrum in VASP, 4 runs (97 to 102 atoms): 792 to 1,245 s each on 16 vCPUs (AMD EPYC, Intel Xeon)."]}